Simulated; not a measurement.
{"formula": "InAs", "space_group": "F-43m", "property": "point defect", "of": {"defect": "Ca on In's site"}, "method": {"name": "DD-RSH-CAM supercell at one k-point, with the atoms relaxed from where r²SCAN+rVV10 left them after a search in PBEsol, and corrected for its size, with r²SCAN+rVV10's changes of energy in a larger supercell of 128 atoms", "program": "VASP 6.6.1, with our DFT code for the band gap and the permittivities, and pydefect 0.10.1 for the correction", "known_error": "Four deep acceptors' levels were 0.4 to 1.2 eV deeper than measured; those tests had no larger supercell and no relaxation in the hybrid. This method failed a later check on impurities in Ge, which was that check's only host with a gap under 1 eV. It missed 3 of 7 measured levels, and we allowed at most a fifth. With each missed one put at a band edge, it was off by 30% of the gap on average, and a guess of mid-gap by 38%. That leaves out 23 more, which it hadn't settled or hadn't been run for."}, "notes": ["Those differ slightly, which adds to the error of any difference between the runs, and can by itself fail a check.", "Only the nearest neighbours are listed, so longer bonds may be left out."], "caution": "Some of these results are doubtful; see the notes after them.", "structure": {"cell": {"a": 6.082}, "sites": [["In", "4a", 0, 0, 0], ["As", "4c", 0.25, 0.25, 0.25]], "relaxed_in": "r²SCAN+rVV10", "starting_structure": "a measured one from the Crystallography Open Database"}, "values": {"host_band_gap_eV": 0.47}, "ground_state": {"method": "r²SCAN+rVV10", "program": "our DFT code", "energy_above_hull_meV_per_atom": 0, "magnetic_order": "none"}, "notes_on_the_results": {"notes": ["Charges from +1 to −1 were calculated, in a supercell of 54 atoms whose images lie 12.9 Å apart. There, at one mean-value k-point, away from Γ, VASP relaxed ten defect structures with PBEsol, and then, with r²SCAN+rVV10, the best at each charge that the defect held. A relaxation stops, often at its first step in the second functional, once it is predicted to gain under 4 meV more in the first or 8 meV in the second, and that gain is counted. One that runs out of steps may have up to 50 meV left. The size correction (after Kumagai and Oba) uses a static permittivity of 14.9, from our DFT code's perturbation theory with r²SCAN. That functional gives this crystal a direct gap of only 0.15 eV, so the permittivity is a rough one, from a coarse k-mesh that avoids the points of high symmetry.", "VASP then relaxed the perfect cell and three of the defect's structures in DD-RSH-CAM, on the same lattice but without dispersion forces. The perfect cell's atoms hardly moved. The valence-band top is the perfect cell's highest level, moved by r²SCAN's step from its k-point to the true top, and the gap of 0.5 eV is DD-RSH-CAM's by our DFT code. DD-RSH-CAM's share of exact exchange falls from 100% at short range to 7% at long range, which is the inverse of the crystal's electronic permittivity, and is half way between at 0.4 Å.", "A carrier is widely spread in the hybrid. In so small a cell its exchange with itself and the size correction then make its level too deep, so that isn't settled. In our tests such acceptors came out 0.15 to 0.35 eV deeper than measured.", "With r²SCAN+rVV10, VASP also relaxed the states that are stable or nearly so in a larger supercell, of 128 atoms whose images lie 17.2 Å apart, and corrected them likewise. That changed their energies by −0.02 eV at 0 and −0.06 eV at −1. DD-RSH-CAM wasn't run in that cell, and its energies at those charges are given the same changes. A still larger cell might move a level by up to as much again, either way.", "As the Fermi level rises through the gap, the defect's charge goes from 0 to −1. (0/−1) isn't settled, and came out 0.19 eV above the valence-band top and 0.28 eV below the conduction-band bottom. No positive state was found to be stable in the gap.", "Counting from the valence-band top, the study from r²SCAN+rVV10's energies, in HSE06's gap of 0.4 eV, has (0/−1) at 0.05 eV. That puts (0/−1) 0.38 eV below HSE06's conduction-band bottom.", "At a charge of −1, it has 4 As at 2.73 to 2.77 Å, where In had 4 As at 2.63 Å. At a charge of 0, with one unpaired electron and 59% of the atoms' spin on three As, it has 4 As at 2.78 to 2.83 Å, where In had 4 As at 2.63 Å, and lies 0.6 Å off the site.", "The defect's own relaxation in DD-RSH-CAM gained 0.01 eV at 0 and 0.01 eV at −1. At a charge of 0 a carrier has a wide orbital, which in so small a cell gains up to 0.12 eV too much by exchange with itself, so it may be bound that much less.", "The following capture's numbers are only for information, and aren't settled, since its level isn't. At a charge of 0 the defect can capture an electron from the conduction-band bottom, which frees 0.28 eV. The atoms then move, by 6.2 amu^½ Å in mass-weighted distance, and give 0.24 eV to phonons, so the emission peaks at 0.04 eV. By the forces that set off that motion, the phonons' mean energy is 13 meV, and so the Huang–Rhys factor is 19. That makes the band 0.13 eV wide at half its height in the cold, and 0.27 eV at 300 K. The two states' parabolas cross 0.00 eV up, which is the classical barrier to capture without light. Any error in DD-RSH-CAM's gap passes into these energies.", "The functionals r²SCAN+rVV10, HSE06 and DD-RSH-CAM agree that this defect can turn negative (an acceptor level), and that it is stable at a charge of 0 and −1. A level counts here however deep it is, and needn't dope the crystal. No level has a value in two of them. These results aren't independent: each hybrid starts from r²SCAN+rVV10's structures and spins and tries no other charge, and r²SCAN+rVV10 takes HSE06's band edges.", "Across a series of dopants on In's site in this crystal, r²SCAN+rVV10 and HSE06 only partly agree on the trend of the levels that both give as values. Among 14 dopants, 27 pairs of those levels have the same charges and lie at least 5% of the gap apart in some functional, and both put 20 of these pairs in the same order. That leaves out any level that one of them doesn't settle, on which they may agree less. On whether a dopant can turn positive, negative, both or neither anywhere in the gap, they agree for 20 of the 21 whose stable charges both give. DD-RSH-CAM has too few of those levels to be compared.", "The remaining notes are on the crystal's structure and ground state.", "In r²SCAN+rVV10, a gap as narrow as this crystal's is often half the real one, or less."]}, "run_times": {"this_property": ["Our DFT code, r²SCAN DFPT permittivity and Born charges with their ground state (2 atoms, 9×9×9 k-mesh, 14×14×14 k-mesh for the density and further k-points of its own for the field's response): 18 s on 4 vCPUs (Intel Xeon).", "Our DFT code, RPA@r²SCAN dielectric matrix at one q-point with its ground state (2 atoms, 2×2×2 k-mesh, 505 empty bands, 150 eV screening cutoff): 3 s on 4 vCPUs (Intel Xeon).", "Our DFT code, DD-RSH-CAM single point (2 atoms, 7×7×7 k-mesh): 9 s on 16 vCPUs (Intel Xeon).", "Our DFT code, DD-RSH-CAM's screened stand-in single point with band energies, 2 runs (2 atoms, 7×7×7 k-mesh): 13 s (bands at 1 k-point) and 17 s (bands at 2 k-points) on 16 vCPUs (Intel Xeon).", "Our DFT code, r²SCAN single point, 2 runs (2 atoms): 2 s (6×6×6 k-mesh) and 6 s (9×9×9 k-mesh) on 4 vCPUs (AMD EPYC 9R45).", "Our DFT code, r²SCAN single point with band energies, 4 runs (2 atoms, 7×7×7 k-mesh): from 3 s (bands at 2 k-points) to 5 s (bands at 4 k-points) on 4 vCPUs, summing to 16 s.", "Our DFT code, HSE06 single point with band energies, 2 runs (2 atoms, 7×7×7 k-mesh): 5 s (bands at 1 k-point) and 17 s (bands at 2 k-points) on 16 vCPUs (AMD EPYC).", "Our DFT code, r²SCAN DFPT permittivity and Born charges with their ground state (2 atoms, 5×5×5 k-mesh): 16 s on 4 vCPUs (Intel Xeon Platinum 8488C).", "Our DFT code, r²SCAN DFPT Γ-point phonons with their ground state (2 atoms, 5×5×5 k-mesh): 31 s on 4 vCPUs (Intel Xeon Platinum 8259CL).", "pydefect, finite-size charge corrections, 21 runs: 2 to 3 s each on 4 vCPUs, summing to 49 s.", "Its runs, timed or not, include those on the perfect crystal, and the semilocal search for the defect's structures."]}}